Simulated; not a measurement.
{"material": "amorphous Ta₇₉Ti₁₁Lu₁₀ oxide", "family": "amorphous high-κ oxides", "design": {"base": "Ta", "second": "Ti", "second_percent": 11, "third": "Lu", "third_percent": 10, "fourth": null, "fourth_percent": 0, "nitrogen": 0}, "nominal_atomic_percent": {"Lu": 2.99, "O": 70.1, "Ta": 23.62, "Ti": 3.29}, "method": "One cell of this glass, which learned potentials quenched from the melt and DFT then relaxed. One cell's values scatter about the glass's. Springs kept the hot anions from pairing. So fast a quench leaves more disorder than a real glass has, and the composition may really crystallise or unmix. VASP then calculated the cells in r²SCAN+rVV10 at one k-point, without spin. A cell counts as relaxed if no force is over 0.15 eV/Å. A learned potential proposes how the ions follow a strain or a field, and directions in which it slides are pinned. That can leave one cell's modulus a fifth too high. The moduli are Voigt's averages, an upper bound. Neighbours are counted within 1.32 times the cation's usual distance to its three nearest anions, and their means are over the cations. The mean bond length averages each kind of bond's median. The formation energy is from the elements' crystals and molecules, whose runs had their own cutoff and k-meshes, with no correction. The electrons' responses are plain r²SCAN's. The spectrum is of independent electrons on a finer mesh, with the empty bands raised by HSE06's shift. Tauc's line is fitted where α is 30,000 to 200,000 per cm, and no gap is given where it ends well below the cells' lowest transitions. The index is at 633 nm, from ε∞ in a finite field, with that spectrum's dispersion.", "check_against_measurements": {"summary": "Against measurements on dense films and bulk glasses of oxides and oxynitrides, this method's mean error, and its root-mean-square error in a change, were: density 1% low and 5% (45 cases); Young's modulus 18% low and 21% (29 cases); index 1% high and 3% (34 cases); dielectric constant κ 3% low and 37% (76 cases); Tauc gap 13% low and 23% (31 cases, and 1 with no value). Over amorphous materials of all sorts, they were 1% high and 2% for 50 bond lengths, and 1% high and 13% for 53 coordination numbers. No formation energy or thermal conductivity was compared.", "properties": {"density": {"bar": "met", "least_change_taken_as_resolved": "12%"}, "Young's modulus": {"bar": "missed, with an error in a change of 21% (23% among films), against a bar of 11% and 64% for predicting no change", "least_change_taken_as_resolved": "26%"}, "refractive index": {"bar": "missed, with an error in a change of 4.1% among films, against a bar of 3.5% and 19% for predicting no change", "least_change_taken_as_resolved": "7%"}, "dielectric constant κ": {"bar": "missed, with an error in a change of 37% (45% among films), against a bar of 15% and 90% for predicting no change", "least_change_taken_as_resolved": "57%"}, "Tauc gap": {"bar": "missed, with an error in a change of 23%, against a bar of 9% and 39% for predicting no change", "least_change_taken_as_resolved": "26%"}, "mean bond length": {"bar": "missed, with an error in a change of 2.7% among films, against a bar of 2% and 22% for predicting no change", "least_change_taken_as_resolved": "4%"}, "mean coordination number": {"bar": "missed, with an error in a change of 13% (15% among films), against a bar of 10% and 69% for predicting no change", "least_change_taken_as_resolved": "17%"}}}, "atoms_in_the_cell": {"Lu": 3, "O": 68, "Ta": 23, "Ti": 3}, "density_g_per_cm3": 7.42, "youngs_modulus_gpa": 92.004, "mean_coordination": 5.69, "mean_bond_length_angstrom": 2.002, "formation_energy_ev_per_atom": -3.125, "static_dielectric_constant": 20.308, "refractive_index": 2.107, "tauc_gap_ev": 4.794, "bulk_modulus_gpa": 75.901, "shear_modulus_gpa": 35.441, "electronic_dielectric_constant": 4.26, "hse06_gap_between_levels_at_gamma_ev": 4.644, "failures": [], "structure_from_the_learned_potential": {"cubic_cell_side_angstrom": 11.153, "positions_angstrom": {"Lu": [[8.085, 6.779, 3.353], [9.379, 1.756, 7.059], [8.528, 8.429, 9.823]], "O": [[6.039, 1.6, 8.628], [10.54, 3.686, 1.21], [8.253, 5.412, 1.499], [4.624, 1.369, 3.705], [6.766, 8.754, 3.824], [9.499, 6.842, 5.208], [6.668, 5.675, 7.495], [7.983, 0.796, 10.501], [10.057, 7.699, 2.867], [6.596, 9.249, 9.473], [6.438, 6.976, 1.961], [7.652, 3.016, 0.658], [5.312, 4.778, 1.027], [2.468, 0.219, 4.609], [6.938, 5.624, 4.846], [8.145, 9.41, 0.763], [3.488, 8.497, 9.552], [7.623, 0.238, 6.858], [8.335, 3.009, 8.994], [0.449, 8.224, 5.655], [6.483, 2.314, 5.416], [8.982, 9.591, 5.471], [9.083, 1.57, 2.303], [0.667, 5.46, 5.724], [4.606, 4.73, 5.939], [0.258, 4.335, 9.583], [0.758, 5.61, 2.86], [5.131, 9.168, 1.216], [6.562, 0.597, 1.691], [9.699, 7.385, 0.177], [2.4, 5.316, 0.54], [4.812, 7.146, 4.543], [5.547, 7.115, 10.685], [5.357, 10.658, 6.036], [4.087, 1.93, 6.882], [7.972, 6.264, 9.89], [7.367, 0.072, 4.156], [2.038, 0.303, 10.009], [6.479, 4.359, 9.903], [3.328, 3.326, 2.396], [10.376, 9.832, 10.594], [0.772, 1.667, 2.906], [9.733, 5.585, 7.921], [9.526, 8.455, 8.029], [2.288, 2.742, 11.001], [2.738, 9.115, 6.334], [1.381, 6.642, 8.103], [9.124, 4.444, 3.802], [1.074, 8.163, 1.039], [10.947, 3.194, 7.132], [8.288, 3.769, 6.605], [4.095, 7.099, 7.331], [0.375, 10.229, 3.987], [3.009, 0.743, 1.622], [3.667, 9.336, 3.567], [4.799, 2.454, 10.982], [2.265, 4.131, 7.661], [7.097, 3.195, 3.174], [2.401, 2.973, 4.754], [4.636, 10.94, 10.447], [9.857, 1.324, 5.019], [10.582, 0.334, 8.003], [1.677, 7.719, 3.655], [3.725, 6.97, 2.146], [10.886, 1.504, 10.425], [6.656, 8.154, 6.383], [9.949, 10.525, 1.973], [1.157, 9.385, 8.505]], "Ta": [[2.089, 9.458, 4.627], [7.091, 9.782, 5.532], [5.451, 6.562, 6.193], [6.67, 5.876, 0.251], [6.41, 1.435, 3.409], [5.1, 8.203, 2.877], [3.713, 3.894, 0.752], [10.359, 8.657, 1.226], [2.688, 1.589, 3.364], [5.075, 9.071, 10.455], [0.363, 4.833, 7.623], [2.488, 8.088, 7.987], [0.339, 10.813, 9.42], [5.899, 1.124, 6.795], [1.944, 6.687, 1.839], [8.26, 0.095, 1.027], [3.298, 3.49, 6.293], [0.42, 3.098, 10.897], [8.032, 4.901, 8.434], [0.141, 6.655, 4.417], [8.808, 3.652, 2.031], [10.523, 0.599, 3.488], [6.824, 2.461, 10.146]], "Ti": [[9.873, 8.312, 6.348], [3.404, 0.942, 11.015], [7.648, 4.01, 4.953]]}}, "structure_relaxed_by_dft": {"cubic_cell_side_angstrom": 10.982, "positions_angstrom": {"Lu": [[7.756, 7.107, 3.244], [9.383, 1.738, 6.983], [8.226, 8.286, 9.689]], "O": [[6.436, 1.504, 8.302], [10.407, 3.664, 1.051], [8.13, 5.513, 1.773], [4.3, 1.249, 4.479], [6.433, 9.028, 3.259], [9.168, 6.447, 5.232], [6.979, 6.037, 7.278], [7.852, 1.102, 10.816], [9.931, 7.389, 2.992], [6.54, 9.391, 8.755], [6.085, 6.889, 1.827], [7.499, 3.617, 0.509], [4.993, 5.041, 0.402], [1.661, 0.053, 4.795], [6.834, 5.572, 4.554], [6.89, 9.692, 0.365], [3.714, 8.283, 9.412], [7.628, 0.481, 6.18], [8.581, 3.034, 8.872], [0.097, 8.053, 5.4], [6.251, 2.519, 5.263], [8.915, 9.564, 4.858], [8.989, 1.66, 2.21], [0.828, 5.338, 5.806], [4.743, 4.837, 5.881], [0.77, 4.055, 9.559], [0.601, 5.109, 2.968], [4.35, 9.263, 1.048], [5.756, 0.987, 1.619], [8.615, 7.865, 0.937], [2.211, 4.52, 0.844], [4.839, 7.261, 4.363], [6.2, 7.34, 10.344], [5.415, 10.365, 5.97], [4.141, 2.049, 7.067], [8.316, 6.036, 9.915], [7.058, 0.437, 3.569], [1.724, 10.381, 0.026], [6.529, 4.43, 9.386], [4.336, 3.087, 2.482], [10.127, 9.36, 10.522], [0.746, 1.658, 2.707], [9.904, 5.514, 7.949], [9.195, 8.32, 7.771], [2.63, 2.122, 0.164], [2.516, 8.791, 6.102], [1.52, 6.61, 8.138], [9.223, 4.187, 3.824], [0.698, 7.401, 0.889], [0.085, 3.057, 7.099], [8.226, 3.74, 6.518], [4.3, 7.248, 7.126], [0.29, 9.759, 3.008], [3.145, 0.602, 2.258], [3.246, 9.114, 3.437], [5.134, 2.542, 10.559], [2.586, 4.267, 7.65], [7.036, 3.235, 3.075], [2.382, 3.068, 4.754], [4.436, 10.885, 10.068], [9.957, 1.17, 4.891], [10.187, 0.19, 8.203], [1.52, 7.232, 3.598], [3.474, 6.72, 1.984], [0.162, 1.36, 10.363], [7.053, 8.097, 5.669], [9.093, 10.203, 2.078], [1.448, 9.503, 8.468]], "Ta": [[1.694, 9.045, 4.454], [7.05, 9.941, 4.948], [5.606, 6.628, 5.986], [6.796, 5.747, 0.244], [5.695, 1.887, 3.331], [4.735, 8.075, 2.598], [3.985, 3.505, 0.698], [10.191, 8.569, 1.52], [2.416, 1.383, 3.773], [5.285, 9.153, 10.062], [0.616, 4.709, 7.681], [2.602, 8.035, 7.893], [0.279, 10.514, 9.546], [5.802, 1.134, 6.581], [1.712, 6.166, 1.853], [7.455, 0.119, 1.381], [3.459, 3.564, 6.241], [0.854, 2.952, 0.011], [8.117, 4.903, 8.249], [10.929, 6.221, 4.441], [8.769, 3.671, 1.995], [10.264, 0.556, 3.233], [6.955, 2.524, 9.863]], "Ti": [[9.266, 8.131, 6.061], [3.309, 10.898, 0.534], [7.629, 4.021, 4.824]]}}, "run_times": ["melt and quench on the learned potential PET-MAD-S 1.6 (with VASP's single points, to correct its pressure), 6 runs (97 to 100 atoms): 9,171 to 11,998 s each on 4 vCPUs (AMD EPYC).", "r²SCAN+rVV10 relaxation in VASP, 6 runs (97 to 100 atoms): 1,970 to 5,581 s each on 16 vCPUs (AMD EPYC).", "r²SCAN response to a field in VASP, 4 runs (97 to 100 atoms): 1,741 to 3,343 s each on 16 vCPUs (AMD EPYC).", "r²SCAN response to a field in VASP (again, by damped steps, as the Born charges had missed their sum rule) (97 atoms): 2,294 s on 16 vCPUs (Intel Xeon).", "r²SCAN+rVV10 force constants in VASP, 4 runs (97 to 100 atoms): 883 to 1,769 s each on 16 vCPUs (AMD EPYC, Intel Xeon).", "r²SCAN+rVV10 elastic constants in VASP, with no result: 3,223 s on 16 vCPUs (AMD EPYC).", "HSE06 levels in VASP, 4 runs (97 to 100 atoms): 351 to 550 s each on 16 vCPUs (AMD EPYC).", "r²SCAN optical spectrum in VASP, 4 runs (97 to 100 atoms): 695 to 1,198 s each on 16 vCPUs (AMD EPYC, Intel Xeon).", "r²SCAN+rVV10 elastic constants in VASP, 5 runs (97 to 100 atoms): 1,151 to 2,233 s each on 16 vCPUs (AMD EPYC)."]}